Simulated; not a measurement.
{"formula": "Sc8Rh2Al", "space_group": "Imm2", "property": "orbital make-up of the electronic states", "method": {"name": "r²SCAN, with Löwdin's projections of the states", "program": "our DFT code", "known_error": "In our tests on 61 crystals, our DFT code and VASP agreed within 0.05 eV on a centre and 1 point on a share nine times in ten, but another choice of orbitals often changes a share by 10 to 60% of itself, and typically moves a centre by 0.1 eV, or by 0.3 for an early metal's d and 0.7 for a metal's p."}, "notes": ["Our DFT code projects the states on free atoms' orbitals, made orthogonal by Löwdin's method, and our own script averages over energy, so counts and shares are approximate.", "A shell's centre is the mean energy of the middle 80% of its filled states, over all its element's atoms, and its marks are the means around their 10% and 90% points. Its count includes its share of the bonds, so a formally empty shell has one too.", "Energies are from the Fermi level, and states are counted down to −12 eV, or −17 for Sc 3d and Al 3p. A shell may have gaps between its marks, so its centre is a mean and needn't be a level. Weight in a distant band can pull a mark far out, and the centre too.", "Densities of states are of both spins, and are converged to about 5%, except beside narrow peaks and in dips. Those at the Fermi level are averaged over about 0.1 eV, so beside a steep edge they take in its tail.", "The rest of the states lies in shells that aren't named, such as most elements' outer s, or in no orbital, as between the atoms. Most metals' empty p shells aren't projected on, so their neighbours' counts and shares take in part of that weight.", "The d shell of Sc is wide enough to take in part of the neighbours' states, so its weight in the filled states and at the Fermi level can be too high."], "values": {"filled_shells": {"Sc 3d": {"electrons_per_atom": 1.8, "centre_eV": -1.6, "lower_mark_eV": -3.3, "upper_mark_eV": -0.3}, "Rh 4d": {"electrons_per_atom": 8.4, "centre_eV": -2.97, "lower_mark_eV": -3.4, "upper_mark_eV": -2.3}, "Al 3p": {"electrons_per_atom": 2.9, "centre_eV": -2.16, "lower_mark_eV": -3.9, "upper_mark_eV": -0.9}}, "states_at_the_fermi_level_per_eV_per_atom": 0.68, "mean_states_per_eV_per_atom_in_ranges_from_the_fermi_level": {"−1.5 to 0 eV": 0.74, "−0.3 to 0 eV": 0.57, "0 to 0.3 eV": 0.94, "0 to 1.5 eV": 1.43}, "shares_at_the_fermi_level_percent": {"Sc 3d": 76, "Rh 4d": 6, "Al 3p": 3, "the rest": 14}, "states_at_the_fermi_level_per_eV_per_atom_of_its_element": {"Sc 3d": 0.71, "Rh 4d": 0.23, "Al 3p": 0.22}}, "structure": {"cell": {"a": 4.86, "b": 14.727, "c": 6.444}, "sites": [["Sc", "2a", 0, 0, 0], ["Sc", "2b", 0, 0.5, 0.2265], ["Sc", "4d", 0, 0.1679, 0.6398], ["Sc", "4d", 0, 0.2095, 0.1057], ["Sc", "4d", 0, 0.3909, 0.7862], ["Rh", "4d", 0, 0.3298, 0.4034], ["Al", "2a", 0, 0, 0.43]], "relaxed_in": "r²SCAN", "starting_structure": "a calculated one from the Alexandria database"}, "ground_state": {"method": "r²SCAN", "program": "our DFT code", "energy_above_hull_meV_per_atom": 60, "magnetic_order": "none"}, "notes_on_the_results": {"notes": ["Within 1.5 eV of the Fermi level the density of states, per eV and atom and averaged over about 0.1 eV, is highest (1.87) at +1.10 eV. Within 1.5 eV of the Fermi level it is lowest (0.46) at −1.10 eV."]}, "run_times": {"this_property": ["Our DFT code, r²SCAN single point with density of states (11 atoms, 8×8×8 k-mesh, 14×14×14 k-mesh for the density of states): 95 s on 16 vCPUs (AMD EPYC)."]}}